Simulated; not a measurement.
{"formula": "Ca6Pb2NCl", "space_group": "Fm-3m", "property": "band gap", "method": {"name": "HSE06, without phonons or spin–orbit coupling, but for the values that name the coupling", "program": "dft", "known_error": "In our tests on ten halides of Tl or Pb, HSE06 without spin–orbit coupling missed the measured gap by 0.3 eV on average, either way."}, "notes": ["The change that spin–orbit coupling makes to the gap is from HSE06 made self-consistent with it.", "In our tests on five halides of Tl or Pb, HSE06's gap with the coupling was 0.4 to 1.0 eV narrower than the measured one."], "caution": "Some of these results are doubtful; see the notes after them.", "values": {"band_gap_eV": 0.49, "gap_type": "direct", "valence_top_at": "Γ", "conduction_bottom_at": "Γ", "least_direct_gap_eV": 0.49, "band_gap_with_spin_orbit_eV": 0.1, "least_direct_gap_with_spin_orbit_eV": 0.1}, "structure": {"cell": {"a": 10.133}, "sites": [["Ca", "24e", 0.2317, 0, 0], ["Pb", "8c", 0.25, 0.25, 0.25], ["N", "4a", 0, 0, 0], ["Cl", "4b", 0.5, 0.5, 0.5]], "relaxed_in": "r²SCAN+rVV10", "starting_structure": "a calculated one from the Alexandria database"}, "ground_state": {"method": "r²SCAN+rVV10", "program": "dft", "energy_above_hull_meV_per_atom": 4, "band_gap_eV": 0.3, "band_gap_with_spin_orbit_eV": 0.0, "magnetic_order": "none"}, "notes_on_the_results": {"notes": ["In so narrow a gap the coupling may have inverted the bands, which this calculation doesn't check."]}, "run_times": {"this_property": ["HSE06 single point (10 atoms, 4×4×4 k-mesh): 23 s on 16 vCPUs (Intel Xeon).", "HSE06 single point with band energies (10 atoms, 4×4×4 k-mesh, bands at 2 k-points): 11 s on 16 vCPUs (AMD EPYC).", "HSE06+SOC single point with band energies, 5 runs (10 atoms, 4×4×4 k-mesh): from 2.2 min (bands at 2 k-points) to 2.7 min (bands at 1 k-point) on 32 vCPUs (Intel Xeon), summing to 12 min.", "Together these used 6.5 vCPU-hours."]}}